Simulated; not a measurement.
{"formula": "Y3Ag4In2", "space_group": "C2/m", "property": "orbital make-up of the electronic states", "method": {"name": "r²SCAN, with Löwdin's projections of the states", "program": "our DFT code", "known_error": "In our tests on 61 crystals, our DFT code and VASP agreed within 0.05 eV on a centre and 1 point on a share nine times in ten, but another choice of orbitals often changes a share by 10 to 60% of itself, and typically moves a centre by 0.1 eV, or by 0.3 for an early metal's d and 0.7 for a metal's p."}, "notes": ["Our DFT code projects the states on free atoms' orbitals, made orthogonal by Löwdin's method, and our own script averages over energy, so counts and shares are approximate.", "A shell's centre is the mean energy of the middle 80% of its filled states, over all its element's atoms, and its marks are the means around their 10% and 90% points. Its count includes its share of the bonds, so a formally empty shell has one too.", "Energies are from the Fermi level, and states are counted down to −12 eV, or −17 for Y 4d, In 5s and In 5p. A shell may have gaps between its marks, so its centre is a mean and needn't be a level. Weight in a distant band can pull a mark far out, and the centre too.", "Densities of states are of both spins, and are converged to about 5%, except beside narrow peaks and in dips. Those at the Fermi level are averaged over about 0.1 eV, so beside a steep edge they take in its tail.", "The rest of the states lies in shells that aren't named, such as most elements' outer s, or in no orbital, as between the atoms. Most metals' empty p shells aren't projected on, so their neighbours' counts and shares take in part of that weight.", "The d shell of Y is wide enough to take in part of the neighbours' states, so its weight in the filled states and at the Fermi level can be too high.", "These states are calculated without spin–orbit coupling, which would split In 5p."], "values": {"filled_shells": {"Y 4d": {"electrons_per_atom": 2.0, "centre_eV": -2.02, "lower_mark_eV": -5.7, "upper_mark_eV": -0.2}, "Ag 4d": {"electrons_per_atom": 9.7, "centre_eV": -5.04, "lower_mark_eV": -5.7, "upper_mark_eV": -4.2}, "In 5s": {"electrons_per_atom": 1.3, "centre_eV": -5.87, "lower_mark_eV": -7.4, "upper_mark_eV": -2.2}, "In 5p": {"electrons_per_atom": 2.7, "centre_eV": -2.07, "lower_mark_eV": -5.2, "upper_mark_eV": -0.3}}, "states_at_the_fermi_level_per_eV_per_atom": 0.55, "mean_states_per_eV_per_atom_in_ranges_from_the_fermi_level": {"−1.5 to 0 eV": 0.55, "−0.3 to 0 eV": 0.59, "0 to 0.3 eV": 0.53, "0 to 1.5 eV": 0.57}, "shares_at_the_fermi_level_percent": {"Y 4d": 51, "In 5p": 28, "Ag 4d": 5, "In 5s": 1, "the rest": 15}, "states_at_the_fermi_level_per_eV_per_atom_of_its_element": {"Y 4d": 0.84, "Ag 4d": 0.062, "In 5s": 0.027, "In 5p": 0.69}}, "structure": {"cell": {"a": 10.986, "b": 4.73, "c": 8.976, "beta": 117.11}, "sites": [["Y", "2a", 0, 0, 0], ["Y", "4i", 0.345, 0, 0.3192], ["Ag", "4i", 0.0745, 0, 0.4094], ["Ag", "4i", 0.2806, 0, 0.9457], ["In", "4i", 0.3698, 0, 0.7038]], "relaxed_in": "r²SCAN", "starting_structure": "a calculated one from the Alexandria database"}, "ground_state": {"method": "r²SCAN", "program": "our DFT code", "energy_above_hull_meV_per_atom": 41, "magnetic_order": "none"}, "notes_on_the_results": {"notes": ["Within 1.5 eV of the Fermi level the density of states, per eV and atom and averaged over about 0.1 eV, is highest (0.78) at +0.75 eV. Within 1.5 eV of the Fermi level it is lowest (0.32) at −1.40 eV."]}, "run_times": {"this_property": ["Our DFT code, r²SCAN single point with density of states (9 atoms, 9×9×9 k-mesh, 16×16×16 k-mesh for the density of states): 91 s on 16 vCPUs (AMD EPYC)."]}}